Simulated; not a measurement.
{"material": "amorphous Al₀.₆Mg₀.₄O₁.₃ on GaN", "family": "amorphous insulators on GaN and silicon carbide", "design": {"channel": "GaN", "host": "Al", "guest": "Mg", "share": 0.4, "nitrogen": 0}, "what": "one periodic stack of amorphous Al₀.₆Mg₀.₄O₁.₃ and GaN(0001), with two interfaces", "formula": "Al34Ga120Mg23H18N120O83", "method": "Quenched from the melt with the learned potential PET-MAD, and partly relaxed in r²SCAN with the channel's inner planes held. The barriers use this stack's line-up, HSE06 edges for the channel, and dielectric-dependent PBE0 edges for the vibrating glass. The channel is two mirrored halves, whose backs are capped with hydrogen and face each other across a gap.", "check_against_measurements": {"summary": "Barriers for holes were compared with 18 photoemission values from three groups, mostly of simple oxides on GaN. A change of insulator within one group's values was 0.63 eV off, against 1.03 eV for predicting no change, but among the metal oxides alone it was hardly better than predicting no change. Barriers for electrons failed the same check (1.6 eV off, no better than no change), and oxynitrides, the interface's own dipole and the other properties are unchecked.", "properties": {"barrier for holes": {"bar": "missed, with an error in a change of 0.63 eV, where 0.5 was allowed and predicting no change gives 1.03", "least_change_taken_as_resolved": "0.65 eV"}}, "failed": {"barrier for electrons": "an error in a change of 1.63 eV, against a bar of 0.50 and 1.60 for predicting no change"}}, "known_limit": "Against 12 measured cases on GaN and SiC, ten of this method's conduction edges were within about 0.8 eV, as often high as low. MgO's was about 3 eV too low, and that of an oxide of Al and Ti 1.5 eV too high. So a change in the barrier for electrons between insulators was no better than predicting none.", "caveats": ["By our own rule, a cell is partly crystallised if its cations' strongest Bragg peak is over half a perfect crystal's. Glassy ones have 0.15 to 0.4 of it, and some lie between.", "The hybrid's gaps of these glasses can miss those of real films by about 2 eV either way. Silica's is 9.9 eV against a measured 8.9 (Afanas'ev and Stesmans, 2000), and MgO's barriers on GaN are 2.3 eV for holes and 0.1 for electrons, against a measured 1.2 and 2.8 (Supardan and colleagues, 2019)."], "against_photoemission": "This very pair wasn't compared. In the check's Al₂O₃ on GaN, the insulator's conduction edge over the channel's valence edge is 0.13 eV above the median of 3 series of measurements (whose values span 0.8 eV), and the barrier for holes is within 0.1 eV of the median of 2 series of measurements (whose values span 0.8 eV). In the check's Al₀.₆₄Ti₀.₃₆O₁.₆₈ on GaN, the insulator's conduction edge over the channel's valence edge is 1.55 eV above one group's measured value, and the barrier for holes is 0.66 eV above one group's measured value. This design may miss by another amount.", "quench_ps": 13.8, "partly_crystallised": false, "strongest_bragg_peak_of_the_cations": 0.251, "barriers_ev": {"electrons": 1.735, "holes": 1.962}, "r2scan_gap_at_one_k_point_ev": 2.261, "largest_force_left_ev_angstrom": 0.094, "structure_from_learned_potential": {"lattice_angstrom": [[9.567, 5.524, 0.0], [-9.567, 5.524, 0.0], [0.0, 0.0, 45.942]], "sites_fractional": [["Ga", 0.0064, 0.501, 0.6127], ["Ga", 0.1715, 0.8342, 0.6103], ["Ga", 0.0073, 0.998, 0.6127], ["Ga", 0.1695, 0.3316, 0.61], ["Ga", 0.3397, 0.6683, 0.6101], ["Ga", 0.3406, 0.1664, 0.6093], ["Ga", 0.5028, 0.4981, 0.6075], ["Ga", 0.669, 0.8319, 0.6103], ["Ga", 0.5077, 0.0077, 0.6093], ["Ga", 0.6739, 0.3373, 0.6103], ["Ga", 0.8326, 0.6652, 0.6097], ["Ga", 0.8339, 0.1699, 0.6111], ["N", 0.1712, 0.6666, 0.5977], ["N", 0.3373, 0.9987, 0.5959], ["N", 0.1705, 0.1642, 0.5971], ["N", 0.3337, 0.4994, 0.596], ["N", 0.5054, 0.8378, 0.5968], ["N", 0.5061, 0.3333, 0.5956], ["N", 0.6673, 0.6682, 0.595], ["N", 0.8389, 0.0018, 0.5994], ["N", 0.6723, 0.1711, 0.5956], ["N", 0.8418, 0.5017, 0.5969], ["N", 0.0036, 0.8328, 0.5967], ["N", 0.0023, 0.3339, 0.597], ["Ga", 0.1667, 0.6662, 0.5546], ["Ga", 0.3336, 0.9995, 0.5537], ["Ga", 0.1667, 0.1659, 0.5544], ["Ga", 0.3328, 0.4998, 0.5537], ["Ga", 0.5007, 0.8339, 0.5541], ["Ga", 0.5009, 0.333, 0.5535], ["Ga", 0.667, 0.6672, 0.5533], ["Ga", 0.8346, 0.0005, 0.5551], ["Ga", 0.6676, 0.1676, 0.5536], ["Ga", 0.8348, 0.5001, 0.5544], ["Ga", 0.0006, 0.8335, 0.5543], ["Ga", 0.0, 0.3339, 0.5545], ["N", 0.0, 0.5, 0.5403], ["N", 0.1667, 0.8333, 0.5403], ["N", 0.0, 0.0, 0.5403], ["N", 0.1667, 0.3333, 0.5403], ["N", 0.3333, 0.6667, 0.5403], ["N", 0.3333, 0.1667, 0.5403], ["N", 0.5, 0.5, 0.5403], ["N", 0.6667, 0.8333, 0.5403], ["N", 0.5, 0.0, 0.5403], ["N", 0.6667, 0.3333, 0.5403], ["N", 0.8333, 0.6667, 0.5403], ["N", 0.8333, 0.1667, 0.5403], ["Ga", 0.0, 0.5, 0.4977], ["Ga", 0.1667, 0.8333, 0.4977], ["Ga", 0.0, 0.0, 0.4977], ["Ga", 0.1667, 0.3333, 0.4977], ["Ga", 0.3333, 0.6667, 0.4977], ["Ga", 0.3333, 0.1667, 0.4977], ["Ga", 0.5, 0.5, 0.4977], ["Ga", 0.6667, 0.8333, 0.4977], ["Ga", 0.5, 0.0, 0.4977], ["Ga", 0.6667, 0.3333, 0.4977], ["Ga", 0.8333, 0.6667, 0.4977], ["Ga", 0.8333, 0.1667, 0.4977], ["N", 0.1667, 0.6667, 0.4837], ["N", 0.3333, 1.0, 0.4837], ["N", 0.1667, 0.1667, 0.4837], ["N", 0.3333, 0.5, 0.4837], ["N", 0.5, 0.8333, 0.4837], ["N", 0.5, 0.3333, 0.4837], ["N", 0.6667, 0.6667, 0.4837], ["N", 0.8333, 1.0, 0.4837], ["N", 0.6667, 0.1667, 0.4837], ["N", 0.8333, 0.5, 0.4837], ["N", 0.0, 0.8333, 0.4837], ["N", 1.0, 0.3333, 0.4837], ["Ga", 0.1667, 0.6667, 0.4411], ["Ga", 0.3333, 1.0, 0.4411], ["Ga", 0.1667, 0.1667, 0.4411], ["Ga", 0.3333, 0.5, 0.4411], ["Ga", 0.5, 0.8333, 0.4411], ["Ga", 0.5, 0.3333, 0.4411], ["Ga", 0.6667, 0.6667, 0.4411], ["Ga", 0.8333, 1.0, 0.4411], ["Ga", 0.6667, 0.1667, 0.4411], ["Ga", 0.8333, 0.5, 0.4411], ["Ga", 0.0, 0.8333, 0.4411], ["Ga", 1.0, 0.3333, 0.4411], ["N", 0.0, 0.5, 0.4272], ["N", 0.1667, 0.8333, 0.4272], ["N", 0.0, 0.0, 0.4272], ["N", 0.1667, 0.3333, 0.4272], ["N", 0.3333, 0.6667, 0.4272], ["N", 0.3333, 0.1667, 0.4272], ["N", 0.5, 0.5, 0.4272], ["N", 0.6667, 0.8333, 0.4272], ["N", 0.5, 0.0, 0.4272], ["N", 0.6667, 0.3333, 0.4272], ["N", 0.8333, 0.6667, 0.4272], ["N", 0.8333, 0.1667, 0.4272], ["Ga", 0.0, 0.5, 0.3846], ["Ga", 0.1667, 0.8333, 0.3846], ["Ga", 0.0, 0.0, 0.3846], ["Ga", 0.1667, 0.3333, 0.3846], ["Ga", 0.3333, 0.6667, 0.3846], ["Ga", 0.3333, 0.1667, 0.3846], ["Ga", 0.5, 0.5, 0.3846], ["Ga", 0.6667, 0.8333, 0.3846], ["Ga", 0.5, 0.0, 0.3846], ["Ga", 0.6667, 0.3333, 0.3846], ["Ga", 0.8333, 0.6667, 0.3846], ["Ga", 0.8333, 0.1667, 0.3846], ["N", 0.1667, 0.6667, 0.3707], ["N", 0.3333, 1.0, 0.3707], ["N", 0.1667, 0.1667, 0.3707], ["N", 0.3333, 0.5, 0.3707], ["N", 0.5, 0.8333, 0.3707], ["N", 0.5, 0.3333, 0.3707], ["N", 0.6667, 0.6667, 0.3707], ["N", 0.8333, 1.0, 0.3707], ["N", 0.6667, 0.1667, 0.3707], ["N", 0.8333, 0.5, 0.3707], ["N", 0.0, 0.8333, 0.3707], ["N", 1.0, 0.3333, 0.3707], ["H", 0.3333, 1.0, 0.3485], ["H", 0.1667, 0.1667, 0.3485], ["H", 0.3333, 0.5, 0.3485], ["H", 0.5, 0.8333, 0.3485], ["H", 0.6667, 0.6667, 0.3485], ["H", 0.6667, 0.1667, 0.3485], ["H", 0.8333, 0.5, 0.3485], ["H", 0.0, 0.8333, 0.3485], ["H", 1.0, 0.3333, 0.3485], ["Ga", 0.0018, 0.5025, 0.0033], ["Ga", 0.165, 0.8372, 0.002], ["Ga", 0.0037, 0.0002, 0.9995], ["Ga", 0.1689, 0.3325, 0.9975], ["Ga", 0.326, 0.667, 0.999], ["Ga", 0.3368, 0.1654, 0.9976], ["Ga", 0.4968, 0.5023, 0.0003], ["Ga", 0.6664, 0.8304, 0.0056], ["Ga", 0.4977, 0.9972, 0.9994], ["Ga", 0.6662, 0.339, 0.0001], ["Ga", 0.8358, 0.67, 0.0005], ["Ga", 0.8307, 0.1697, 0.9996], ["N", 0.1669, 0.6696, 0.0154], ["N", 0.3353, 0.002, 0.0142], ["N", 0.1705, 0.1685, 0.0132], ["N", 0.3282, 0.502, 0.0131], ["N", 0.498, 0.8296, 0.0134], ["N", 0.4978, 0.334, 0.0133], ["N", 0.666, 0.6658, 0.0155], ["N", 0.8332, 0.0021, 0.0122], ["N", 0.6632, 0.1675, 0.0134], ["N", 0.8337, 0.5019, 0.0151], ["N", 0.9982, 0.836, 0.0156], ["N", 0.0014, 0.3312, 0.0133], ["Ga", 0.1672, 0.6673, 0.0573], ["Ga", 0.3337, 0.0011, 0.0564], ["Ga", 0.1682, 0.1675, 0.0557], ["Ga", 0.332, 0.4999, 0.0559], ["Ga", 0.4982, 0.8326, 0.0568], ["Ga", 0.4992, 0.3326, 0.056], ["Ga", 0.6667, 0.6652, 0.0576], ["Ga", 0.8351, 0.0016, 0.0566], ["Ga", 0.666, 0.167, 0.0561], ["Ga", 0.8331, 0.5003, 0.057], ["Ga", 0.9996, 0.8336, 0.0571], ["Ga", 0.0012, 0.3328, 0.0562], ["N", 0.0, 0.5, 0.0705], ["N", 0.1667, 0.8333, 0.0705], ["N", 0.0, 0.0, 0.0705], ["N", 0.1667, 0.3333, 0.0705], ["N", 0.3333, 0.6667, 0.0705], ["N", 0.3333, 0.1667, 0.0705], ["N", 0.5, 0.5, 0.0705], ["N", 0.6667, 0.8333, 0.0705], ["N", 0.5, 0.0, 0.0705], ["N", 0.6667, 0.3333, 0.0705], ["N", 0.8333, 0.6667, 0.0705], ["N", 0.8333, 0.1667, 0.0705], ["Ga", 0.0, 0.5, 0.1131], ["Ga", 0.1667, 0.8333, 0.1131], ["Ga", 0.0, 0.0, 0.1131], ["Ga", 0.1667, 0.3333, 0.1131], ["Ga", 0.3333, 0.6667, 0.1131], ["Ga", 0.3333, 0.1667, 0.1131], ["Ga", 0.5, 0.5, 0.1131], ["Ga", 0.6667, 0.8333, 0.1131], ["Ga", 0.5, 0.0, 0.1131], ["Ga", 0.6667, 0.3333, 0.1131], ["Ga", 0.8333, 0.6667, 0.1131], ["Ga", 0.8333, 0.1667, 0.1131], ["N", 0.1667, 0.6667, 0.127], ["N", 0.3333, 1.0, 0.127], ["N", 0.1667, 0.1667, 0.127], ["N", 0.3333, 0.5, 0.127], ["N", 0.5, 0.8333, 0.127], ["N", 0.5, 0.3333, 0.127], ["N", 0.6667, 0.6667, 0.127], ["N", 0.8333, 1.0, 0.127], ["N", 0.6667, 0.1667, 0.127], ["N", 0.8333, 0.5, 0.127], ["N", 0.0, 0.8333, 0.127], ["N", 1.0, 0.3333, 0.127], ["Ga", 0.1667, 0.6667, 0.1696], ["Ga", 0.3333, 1.0, 0.1696], ["Ga", 0.1667, 0.1667, 0.1696], ["Ga", 0.3333, 0.5, 0.1696], ["Ga", 0.5, 0.8333, 0.1696], ["Ga", 0.5, 0.3333, 0.1696], ["Ga", 0.6667, 0.6667, 0.1696], ["Ga", 0.8333, 1.0, 0.1696], ["Ga", 0.6667, 0.1667, 0.1696], ["Ga", 0.8333, 0.5, 0.1696], ["Ga", 0.0, 0.8333, 0.1696], ["Ga", 1.0, 0.3333, 0.1696], ["N", 0.0, 0.5, 0.1835], ["N", 0.1667, 0.8333, 0.1835], ["N", 0.0, 0.0, 0.1835], ["N", 0.1667, 0.3333, 0.1835], ["N", 0.3333, 0.6667, 0.1835], ["N", 0.3333, 0.1667, 0.1835], ["N", 0.5, 0.5, 0.1835], ["N", 0.6667, 0.8333, 0.1835], ["N", 0.5, 0.0, 0.1835], ["N", 0.6667, 0.3333, 0.1835], ["N", 0.8333, 0.6667, 0.1835], ["N", 0.8333, 0.1667, 0.1835], ["Ga", 0.0, 0.5, 0.2261], ["Ga", 0.1667, 0.8333, 0.2261], ["Ga", 0.0, 0.0, 0.2261], ["Ga", 0.1667, 0.3333, 0.2261], ["Ga", 0.3333, 0.6667, 0.2261], ["Ga", 0.3333, 0.1667, 0.2261], ["Ga", 0.5, 0.5, 0.2261], ["Ga", 0.6667, 0.8333, 0.2261], ["Ga", 0.5, 0.0, 0.2261], ["Ga", 0.6667, 0.3333, 0.2261], ["Ga", 0.8333, 0.6667, 0.2261], ["Ga", 0.8333, 0.1667, 0.2261], ["N", 0.1667, 0.6667, 0.2401], ["N", 0.3333, 1.0, 0.2401], ["N", 0.1667, 0.1667, 0.2401], ["N", 0.3333, 0.5, 0.2401], ["N", 0.5, 0.8333, 0.2401], ["N", 0.5, 0.3333, 0.2401], ["N", 0.6667, 0.6667, 0.2401], ["N", 0.8333, 1.0, 0.2401], ["N", 0.6667, 0.1667, 0.2401], ["N", 0.8333, 0.5, 0.2401], ["N", 0.0, 0.8333, 0.2401], ["N", 1.0, 0.3333, 0.2401], ["H", 0.3333, 1.0, 0.2623], ["H", 0.1667, 0.1667, 0.2623], ["H", 0.3333, 0.5, 0.2623], ["H", 0.5, 0.8333, 0.2623], ["H", 0.6667, 0.6667, 0.2623], ["H", 0.6667, 0.1667, 0.2623], ["H", 0.8333, 0.5, 0.2623], ["H", 0.0, 0.8333, 0.2623], ["H", 1.0, 0.3333, 0.2623], ["O", 0.2955, 0.6761, 0.9577], ["O", 0.9637, 0.0113, 0.8556], ["Al", 0.6906, 0.3597, 0.7265], ["Al", 0.4991, 0.6353, 0.6621], ["O", 0.3844, 0.3877, 0.9045], ["Al", 0.2479, 0.2632, 0.8844], ["Al", 0.3106, 0.0945, 0.7801], ["O", 0.1851, 0.4664, 0.8234], ["O", 0.4439, 0.0221, 0.857], ["O", 0.7634, 0.4524, 0.7599], ["O", 0.3703, 0.6779, 0.6506], ["Al", 0.4655, 0.7219, 0.8763], ["O", 0.8739, 0.8646, 0.9095], ["Al", 0.09, 0.8844, 0.6741], ["O", 0.3653, 0.4087, 0.8043], ["Mg", 0.982, 0.8219, 0.9395], ["Al", 0.5393, 0.4709, 0.8823], ["Mg", 0.0439, 0.0687, 0.7742], ["O", 0.6932, 0.3728, 0.9601], ["O", 0.0363, 0.6879, 0.9167], ["O", 0.2593, 0.7084, 0.7867], ["O", 0.3568, 0.163, 0.6491], ["O", 0.884, 0.9245, 0.8005], ["O", 0.8008, 0.341, 0.7008], ["Mg", 0.4838, 0.9745, 0.7274], ["O", 0.6448, 0.6117, 0.9055], ["Mg", 0.4436, 0.0728, 0.9318], ["O", 0.8276, 0.2018, 0.6516], ["Mg", 0.5445, 0.8964, 0.6722], ["O", 0.3712, 0.3185, 0.699], ["Al", 0.3034, 0.8695, 0.8718], ["Al", 0.6835, 0.2089, 0.6731], ["Al", 0.3751, 0.0244, 0.672], ["O", 0.3443, 0.0044, 0.7514], ["O", 0.0152, 0.9719, 0.6533], ["O", 0.5221, 0.3137, 0.7452], ["O", 0.8601, 0.3825, 0.912], ["O", 0.5771, 0.33, 0.8797], ["Al", 0.8578, 0.076, 0.7129], ["Al", 0.7595, 0.5297, 0.8345], ["O", 0.6082, 0.5314, 0.8447], ["Mg", 0.3582, 0.4972, 0.9362], ["O", 0.1551, 0.9594, 0.7943], ["O", 0.4828, 0.9663, 0.9606], ["Mg", 0.9662, 0.3146, 0.8874], ["O", 0.7895, 0.2485, 0.8613], ["O", 0.4482, 0.7761, 0.7397], ["Al", 0.7395, 0.0769, 0.9299], ["O", 0.7251, 0.7248, 0.7536], ["O", 0.6689, 0.1845, 0.7623], ["O", 0.1215, 0.803, 0.8609], ["O", 0.5618, 0.707, 0.8048], ["O", 0.3092, 0.2437, 0.8508], ["Al", 0.9607, 0.0268, 0.8935], ["O", 0.9943, 0.2351, 0.698], ["O", 0.8251, 0.6856, 0.9619], ["O", 0.6485, 0.8063, 0.6519], ["O", 0.4891, 0.4881, 0.6474], ["Al", 0.9235, 0.0687, 0.8238], ["Mg", 0.354, 0.1555, 0.7233], ["O", 0.5333, 0.0429, 0.6496], ["O", 0.8823, 0.1234, 0.9052], ["O", 0.3321, 0.1509, 0.9563], ["O", 0.0267, 0.4951, 0.6541], ["O", 0.1624, 0.4202, 0.7647], ["O", 0.5069, 0.5285, 0.9619], ["O", 0.8462, 0.9103, 0.7087], ["Mg", 0.4586, 0.7851, 0.7824], ["O", 0.8196, 0.1986, 0.9596], ["O", 0.1959, 0.3216, 0.9571], ["O", 0.138, 0.3012, 0.6494], ["O", 0.1402, 0.8178, 0.9633], ["Mg", 0.2195, 0.6809, 0.6754], ["Al", 0.7646, 0.1039, 0.7733], ["Al", 0.2157, 0.3145, 0.8303], ["Mg", 0.831, 0.5327, 0.6751], ["O", 0.6467, 0.8888, 0.9358], ["O", 0.7038, 0.3728, 0.8152], ["Al", 0.8428, 0.3674, 0.9486], ["Mg", 0.0569, 0.3773, 0.7286], ["Mg", 0.6287, 0.0515, 0.8718], ["O", 0.9608, 0.7408, 0.6926], ["O", 0.2238, 0.0255, 0.6931], ["O", 0.8049, 0.6554, 0.648], ["O", 0.1404, 0.1232, 0.9073], ["Al", 0.9015, 0.5807, 0.7806], ["O", 0.6593, 0.9217, 0.7717], ["O", 0.6354, 0.8606, 0.8769], ["O", 0.3276, 0.7287, 0.8595], ["O", 0.0045, 0.5047, 0.9625], ["O", 0.1946, 0.8431, 0.651], ["O", 0.08, 0.5202, 0.8772], ["O", 0.5212, 0.1628, 0.6958], ["Al", 0.1793, 0.1581, 0.9459], ["O", 0.8442, 0.5282, 0.8666], ["O", 0.6618, 0.482, 0.7035], ["Al", 0.129, 0.6723, 0.9461], ["Mg", 0.4634, 0.2008, 0.8436], ["O", 0.4576, 0.1949, 0.8002], ["Al", 0.6914, 0.7927, 0.9089], ["O", 0.4093, 0.4975, 0.7448], ["Al", 0.2217, 0.5346, 0.8585], ["O", 0.5126, 0.6465, 0.6999], ["O", 0.0311, 0.0113, 0.9602], ["Al", 0.7429, 0.3492, 0.8839], ["O", 0.8737, 0.6651, 0.8118], ["Al", 0.4432, 0.8206, 0.9354], ["Al", 0.7207, 0.8066, 0.7852], ["O", 0.3514, 0.88, 0.9102], ["Al", 0.2904, 0.3691, 0.7691], ["O", 0.373, 0.8769, 0.6911], ["Al", 0.6164, 0.2991, 0.7802], ["O", 0.1473, 0.3315, 0.8685], ["Mg", 0.5127, 0.3432, 0.6685], ["O", 0.0871, 0.188, 0.8086], ["O", 0.908, 0.1308, 0.7503], ["O", 0.6262, 0.121, 0.9115], ["Al", 0.0181, 0.6389, 0.8805], ["O", 0.4307, 0.6762, 0.9129], ["Mg", 0.8838, 0.7491, 0.7304], ["Mg", 0.8256, 0.8173, 0.6701], ["O", 0.8209, 0.1392, 0.8103], ["Mg", 0.6463, 0.8166, 0.7285], ["Mg", 0.6662, 0.5337, 0.9439], ["Mg", 0.0237, 0.8601, 0.8272], ["Al", 0.1493, 0.5296, 0.7917], ["Al", 0.5039, 0.4459, 0.7219], ["O", 0.6787, 0.3447, 0.6508], ["O", 0.0024, 0.7118, 0.756], ["Mg", 0.1905, 0.8237, 0.7685], ["Al", 0.0021, 0.3229, 0.6649], ["O", 0.975, 0.4829, 0.7957], ["O", 0.2425, 0.1925, 0.7597], ["Mg", 0.8498, 0.3225, 0.8219], ["O", 0.2022, 0.5464, 0.7074], ["Mg", 0.2087, 0.1921, 0.6725], ["Al", 0.3649, 0.6108, 0.7238], ["O", 0.4073, 0.5574, 0.8583], ["O", 0.6746, 0.0138, 0.705], ["Al", 0.4879, 0.5548, 0.8245]]}, "structure_after_r2scan": {"lattice_angstrom": [[9.567, 5.524, 0.0], [-9.567, 5.524, 0.0], [0.0, 0.0, 45.942]], "sites_fractional": [["Ga", 0.0039, 0.4992, 0.6125], ["Ga", 0.1676, 0.8324, 0.6108], ["Ga", 0.0032, 0.9949, 0.6132], ["Ga", 0.1677, 0.3297, 0.6094], ["Ga", 0.3365, 0.6652, 0.6104], ["Ga", 0.3358, 0.1633, 0.6092], ["Ga", 0.5011, 0.4947, 0.6077], ["Ga", 0.6651, 0.8279, 0.6105], ["Ga", 0.5032, 0.0053, 0.6087], ["Ga", 0.6709, 0.333, 0.6112], ["Ga", 0.8302, 0.6625, 0.61], ["Ga", 0.8314, 0.168, 0.611], ["N", 0.1693, 0.6656, 0.5979], ["N", 0.3328, 0.996, 0.5957], ["N", 0.1665, 0.1612, 0.5968], ["N", 0.3331, 0.4981, 0.596], ["N", 0.502, 0.8349, 0.5969], ["N", 0.5036, 0.3297, 0.5958], ["N", 0.6651, 0.6653, 0.5951], ["N", 0.8351, 0.9988, 0.5994], ["N", 0.6695, 0.1685, 0.5955], ["N", 0.8382, 0.4983, 0.5972], ["N", 0.0006, 0.8305, 0.5968], ["N", 0.0004, 0.3326, 0.5967], ["Ga", 0.1665, 0.6663, 0.5548], ["Ga", 0.3329, 0.9992, 0.5538], ["Ga", 0.1661, 0.1654, 0.5544], ["Ga", 0.3329, 0.4998, 0.5538], ["Ga", 0.5004, 0.8336, 0.5543], ["Ga", 0.5009, 0.3326, 0.5538], ["Ga", 0.6669, 0.6669, 0.5535], ["Ga", 0.8342, 0.0002, 0.5553], ["Ga", 0.6675, 0.1676, 0.5538], ["Ga", 0.8343, 0.4996, 0.5547], ["Ga", 0.0002, 0.8334, 0.5546], ["Ga", 0.9997, 0.3338, 0.5545], ["N", 0.0, 0.5, 0.5403], ["N", 0.1667, 0.8333, 0.5403], ["N", 0.0, 0.0, 0.5403], ["N", 0.1667, 0.3333, 0.5403], ["N", 0.3333, 0.6667, 0.5403], ["N", 0.3333, 0.1667, 0.5403], ["N", 0.5, 0.5, 0.5403], ["N", 0.6667, 0.8333, 0.5403], ["N", 0.5, 0.0, 0.5403], ["N", 0.6667, 0.3333, 0.5403], ["N", 0.8333, 0.6667, 0.5403], ["N", 0.8333, 0.1667, 0.5403], ["Ga", 0.0, 0.5, 0.4977], ["Ga", 0.1667, 0.8333, 0.4977], ["Ga", 0.0, 0.0, 0.4977], ["Ga", 0.1667, 0.3333, 0.4977], ["Ga", 0.3333, 0.6667, 0.4977], ["Ga", 0.3333, 0.1667, 0.4977], ["Ga", 0.5, 0.5, 0.4977], ["Ga", 0.6667, 0.8333, 0.4977], ["Ga", 0.5, 0.0, 0.4977], ["Ga", 0.6667, 0.3333, 0.4977], ["Ga", 0.8333, 0.6667, 0.4977], ["Ga", 0.8333, 0.1667, 0.4977], ["N", 0.1667, 0.6667, 0.4837], ["N", 0.3333, 1.0, 0.4837], ["N", 0.1667, 0.1667, 0.4837], ["N", 0.3333, 0.5, 0.4837], ["N", 0.5, 0.8333, 0.4837], ["N", 0.5, 0.3333, 0.4837], ["N", 0.6667, 0.6667, 0.4837], ["N", 0.8333, 1.0, 0.4837], ["N", 0.6667, 0.1667, 0.4837], ["N", 0.8333, 0.5, 0.4837], ["N", 0.0, 0.8333, 0.4837], ["N", 1.0, 0.3333, 0.4837], ["Ga", 0.1667, 0.6667, 0.4411], ["Ga", 0.3333, 1.0, 0.4411], ["Ga", 0.1667, 0.1667, 0.4411], ["Ga", 0.3333, 0.5, 0.4411], ["Ga", 0.5, 0.8333, 0.4411], ["Ga", 0.5, 0.3333, 0.4411], ["Ga", 0.6667, 0.6667, 0.4411], ["Ga", 0.8333, 1.0, 0.4411], ["Ga", 0.6667, 0.1667, 0.4411], ["Ga", 0.8333, 0.5, 0.4411], ["Ga", 0.0, 0.8333, 0.4411], ["Ga", 1.0, 0.3333, 0.4411], ["N", 0.0, 0.5, 0.4272], ["N", 0.1667, 0.8333, 0.4272], ["N", 0.0, 0.0, 0.4272], ["N", 0.1667, 0.3333, 0.4272], ["N", 0.3333, 0.6667, 0.4272], ["N", 0.3333, 0.1667, 0.4272], ["N", 0.5, 0.5, 0.4272], ["N", 0.6667, 0.8333, 0.4272], ["N", 0.5, 0.0, 0.4272], ["N", 0.6667, 0.3333, 0.4272], ["N", 0.8333, 0.6667, 0.4272], ["N", 0.8333, 0.1667, 0.4272], ["Ga", 0.0, 0.5, 0.3846], ["Ga", 0.1667, 0.8333, 0.3846], ["Ga", 0.0, 0.0, 0.3846], ["Ga", 0.1667, 0.3333, 0.3846], ["Ga", 0.3333, 0.6667, 0.3846], ["Ga", 0.3333, 0.1667, 0.3846], ["Ga", 0.5, 0.5, 0.3846], ["Ga", 0.6667, 0.8333, 0.3846], ["Ga", 0.5, 0.0, 0.3846], ["Ga", 0.6667, 0.3333, 0.3846], ["Ga", 0.8333, 0.6667, 0.3846], ["Ga", 0.8333, 0.1667, 0.3846], ["N", 0.1667, 0.6667, 0.3707], ["N", 0.3333, 1.0, 0.3707], ["N", 0.1667, 0.1667, 0.3707], ["N", 0.3333, 0.5, 0.3707], ["N", 0.5, 0.8333, 0.3707], ["N", 0.5, 0.3333, 0.3707], ["N", 0.6667, 0.6667, 0.3707], ["N", 0.8333, 1.0, 0.3707], ["N", 0.6667, 0.1667, 0.3707], ["N", 0.8333, 0.5, 0.3707], ["N", 0.0, 0.8333, 0.3707], ["N", 1.0, 0.3333, 0.3707], ["H", 0.3333, 1.0, 0.3485], ["H", 0.1667, 0.1667, 0.3485], ["H", 0.3333, 0.5, 0.3485], ["H", 0.5, 0.8333, 0.3485], ["H", 0.6667, 0.6667, 0.3485], ["H", 0.6667, 0.1667, 0.3485], ["H", 0.8333, 0.5, 0.3485], ["H", 0.0, 0.8333, 0.3485], ["H", 1.0, 0.3333, 0.3485], ["Ga", 0.0011, 0.5034, 0.0032], ["Ga", 0.164, 0.838, 0.0021], ["Ga", 0.0031, 0.0013, 0.9996], ["Ga", 0.1686, 0.3332, 0.9977], ["Ga", 0.3254, 0.6681, 0.9992], ["Ga", 0.3357, 0.166, 0.9977], ["Ga", 0.4964, 0.5036, 0.0005], ["Ga", 0.6658, 0.831, 0.0045], ["Ga", 0.4971, 0.9982, 0.9995], ["Ga", 0.6652, 0.3399, 0.0001], ["Ga", 0.8353, 0.6713, 0.0004], ["Ga", 0.8299, 0.1709, 0.9996], ["N", 0.166, 0.6703, 0.0156], ["N", 0.3345, 0.0027, 0.0142], ["N", 0.1702, 0.1693, 0.0134], ["N", 0.3276, 0.503, 0.0133], ["N", 0.4979, 0.8306, 0.0134], ["N", 0.497, 0.3348, 0.0133], ["N", 0.6659, 0.6672, 0.0155], ["N", 0.8324, 0.003, 0.0121], ["N", 0.6627, 0.1686, 0.0135], ["N", 0.8333, 0.5028, 0.0151], ["N", 0.9976, 0.8371, 0.0157], ["N", 0.001, 0.3323, 0.0133], ["Ga", 0.167, 0.6674, 0.0572], ["Ga", 0.3336, 0.0013, 0.0563], ["Ga", 0.1682, 0.1676, 0.0557], ["Ga", 0.3318, 0.5001, 0.0559], ["Ga", 0.4985, 0.8327, 0.0567], ["Ga", 0.499, 0.3327, 0.0559], ["Ga", 0.6668, 0.6658, 0.0573], ["Ga", 0.8347, 0.0014, 0.0563], ["Ga", 0.6658, 0.1672, 0.0561], ["Ga", 0.8329, 0.5005, 0.0569], ["Ga", 0.9994, 0.8337, 0.057], ["Ga", 0.0012, 0.3329, 0.0561], ["N", 0.0, 0.5, 0.0705], ["N", 0.1667, 0.8333, 0.0705], ["N", 0.0, 0.0, 0.0705], ["N", 0.1667, 0.3333, 0.0705], ["N", 0.3333, 0.6667, 0.0705], ["N", 0.3333, 0.1667, 0.0705], ["N", 0.5, 0.5, 0.0705], ["N", 0.6667, 0.8333, 0.0705], ["N", 0.5, 0.0, 0.0705], ["N", 0.6667, 0.3333, 0.0705], ["N", 0.8333, 0.6667, 0.0705], ["N", 0.8333, 0.1667, 0.0705], ["Ga", 0.0, 0.5, 0.1131], ["Ga", 0.1667, 0.8333, 0.1131], ["Ga", 0.0, 0.0, 0.1131], ["Ga", 0.1667, 0.3333, 0.1131], ["Ga", 0.3333, 0.6667, 0.1131], ["Ga", 0.3333, 0.1667, 0.1131], ["Ga", 0.5, 0.5, 0.1131], ["Ga", 0.6667, 0.8333, 0.1131], ["Ga", 0.5, 0.0, 0.1131], ["Ga", 0.6667, 0.3333, 0.1131], ["Ga", 0.8333, 0.6667, 0.1131], ["Ga", 0.8333, 0.1667, 0.1131], ["N", 0.1667, 0.6667, 0.127], ["N", 0.3333, 1.0, 0.127], ["N", 0.1667, 0.1667, 0.127], ["N", 0.3333, 0.5, 0.127], ["N", 0.5, 0.8333, 0.127], ["N", 0.5, 0.3333, 0.127], ["N", 0.6667, 0.6667, 0.127], ["N", 0.8333, 1.0, 0.127], ["N", 0.6667, 0.1667, 0.127], ["N", 0.8333, 0.5, 0.127], ["N", 0.0, 0.8333, 0.127], ["N", 1.0, 0.3333, 0.127], ["Ga", 0.1667, 0.6667, 0.1696], ["Ga", 0.3333, 1.0, 0.1696], ["Ga", 0.1667, 0.1667, 0.1696], ["Ga", 0.3333, 0.5, 0.1696], ["Ga", 0.5, 0.8333, 0.1696], ["Ga", 0.5, 0.3333, 0.1696], ["Ga", 0.6667, 0.6667, 0.1696], ["Ga", 0.8333, 1.0, 0.1696], ["Ga", 0.6667, 0.1667, 0.1696], ["Ga", 0.8333, 0.5, 0.1696], ["Ga", 0.0, 0.8333, 0.1696], ["Ga", 1.0, 0.3333, 0.1696], ["N", 0.0, 0.5, 0.1835], ["N", 0.1667, 0.8333, 0.1835], ["N", 0.0, 0.0, 0.1835], ["N", 0.1667, 0.3333, 0.1835], ["N", 0.3333, 0.6667, 0.1835], ["N", 0.3333, 0.1667, 0.1835], ["N", 0.5, 0.5, 0.1835], ["N", 0.6667, 0.8333, 0.1835], ["N", 0.5, 0.0, 0.1835], ["N", 0.6667, 0.3333, 0.1835], ["N", 0.8333, 0.6667, 0.1835], ["N", 0.8333, 0.1667, 0.1835], ["Ga", 0.0, 0.5, 0.2261], ["Ga", 0.1667, 0.8333, 0.2261], ["Ga", 0.0, 0.0, 0.2261], ["Ga", 0.1667, 0.3333, 0.2261], ["Ga", 0.3333, 0.6667, 0.2261], ["Ga", 0.3333, 0.1667, 0.2261], ["Ga", 0.5, 0.5, 0.2261], ["Ga", 0.6667, 0.8333, 0.2261], ["Ga", 0.5, 0.0, 0.2261], ["Ga", 0.6667, 0.3333, 0.2261], ["Ga", 0.8333, 0.6667, 0.2261], ["Ga", 0.8333, 0.1667, 0.2261], ["N", 0.1667, 0.6667, 0.2401], ["N", 0.3333, 1.0, 0.2401], ["N", 0.1667, 0.1667, 0.2401], ["N", 0.3333, 0.5, 0.2401], ["N", 0.5, 0.8333, 0.2401], ["N", 0.5, 0.3333, 0.2401], ["N", 0.6667, 0.6667, 0.2401], ["N", 0.8333, 1.0, 0.2401], ["N", 0.6667, 0.1667, 0.2401], ["N", 0.8333, 0.5, 0.2401], ["N", 0.0, 0.8333, 0.2401], ["N", 1.0, 0.3333, 0.2401], ["H", 0.3333, 1.0, 0.2623], ["H", 0.1667, 0.1667, 0.2623], ["H", 0.3333, 0.5, 0.2623], ["H", 0.5, 0.8333, 0.2623], ["H", 0.6667, 0.6667, 0.2623], ["H", 0.6667, 0.1667, 0.2623], ["H", 0.8333, 0.5, 0.2623], ["H", 0.0, 0.8333, 0.2623], ["H", 1.0, 0.3333, 0.2623], ["O", 0.2926, 0.6794, 0.9585], ["O", 0.9578, 0.0193, 0.8556], ["Al", 0.6901, 0.3542, 0.7288], ["Al", 0.4908, 0.6251, 0.6624], ["O", 0.3817, 0.3891, 0.9047], ["Al", 0.2446, 0.2655, 0.8846], ["Al", 0.3183, 0.0918, 0.7801], ["O", 0.1887, 0.4681, 0.8233], ["O", 0.4385, 0.0232, 0.858], ["O", 0.7641, 0.4683, 0.7602], ["O", 0.363, 0.6699, 0.6512], ["Al", 0.4617, 0.722, 0.8771], ["O", 0.8728, 0.8681, 0.9095], ["Al", 0.0789, 0.88, 0.6755], ["O", 0.367, 0.4093, 0.8046], ["Mg", 0.9805, 0.8238, 0.9393], ["Al", 0.5356, 0.475, 0.882], ["Mg", 0.0573, 0.0498, 0.777], ["O", 0.6911, 0.3756, 0.9602], ["O", 0.0344, 0.6889, 0.9169], ["O", 0.2612, 0.7026, 0.7849], ["O", 0.3428, 0.1559, 0.649], ["O", 0.885, 0.9263, 0.8], ["O", 0.7957, 0.3407, 0.7014], ["Mg", 0.4766, 0.9717, 0.7247], ["O", 0.6405, 0.6152, 0.9056], ["Mg", 0.4407, 0.0742, 0.9317], ["O", 0.8271, 0.2043, 0.6508], ["Mg", 0.5345, 0.8919, 0.6701], ["O", 0.3682, 0.3183, 0.6992], ["Al", 0.3001, 0.8692, 0.8725], ["Al", 0.6765, 0.1971, 0.6753], ["Al", 0.3618, 0.0175, 0.6713], ["O", 0.3483, 0.0013, 0.7515], ["O", 0.0066, 0.9675, 0.6538], ["O", 0.52, 0.3151, 0.7458], ["O", 0.8562, 0.3831, 0.9118], ["O", 0.5732, 0.3331, 0.8798], ["Al", 0.8424, 0.0845, 0.7095], ["Al", 0.7595, 0.5358, 0.8352], ["O", 0.6082, 0.5378, 0.8447], ["Mg", 0.3585, 0.4985, 0.9363], ["O", 0.1617, 0.9562, 0.7949], ["O", 0.4809, 0.9689, 0.9607], ["Mg", 0.9613, 0.3147, 0.8868], ["O", 0.7831, 0.2488, 0.8611], ["O", 0.4529, 0.7754, 0.7371], ["Al", 0.736, 0.0787, 0.9301], ["O", 0.7275, 0.7245, 0.754], ["O", 0.673, 0.2035, 0.7611], ["O", 0.1192, 0.8032, 0.8617], ["O", 0.5624, 0.7117, 0.8041], ["O", 0.3053, 0.2433, 0.8513], ["Al", 0.9573, 0.0305, 0.8934], ["O", 0.997, 0.2328, 0.6957], ["O", 0.8231, 0.6883, 0.962], ["O", 0.6377, 0.7964, 0.6517], ["O", 0.4868, 0.4812, 0.6474], ["Al", 0.9222, 0.0722, 0.8227], ["Mg", 0.3523, 0.1558, 0.7231], ["O", 0.5184, 0.036, 0.6485], ["O", 0.8788, 0.1258, 0.9057], ["O", 0.3305, 0.1523, 0.9565], ["O", 0.0247, 0.495, 0.6539], ["O", 0.1588, 0.4109, 0.765], ["O", 0.5071, 0.5331, 0.9622], ["O", 0.8111, 0.9149, 0.7051], ["Mg", 0.4601, 0.7855, 0.7801], ["O", 0.8167, 0.201, 0.9598], ["O", 0.1962, 0.323, 0.9576], ["O", 0.1392, 0.3042, 0.6486], ["O", 0.1365, 0.8182, 0.9636], ["Mg", 0.2109, 0.6728, 0.6761], ["Al", 0.762, 0.1131, 0.7715], ["Al", 0.2155, 0.315, 0.8301], ["Mg", 0.8211, 0.5212, 0.6747], ["O", 0.6453, 0.8905, 0.9368], ["O", 0.7071, 0.3831, 0.8148], ["Al", 0.8398, 0.3692, 0.9483], ["Mg", 0.0452, 0.3588, 0.7295], ["Mg", 0.6235, 0.0522, 0.8722], ["O", 0.9476, 0.7396, 0.6945], ["O", 0.2146, 0.0219, 0.694], ["O", 0.8044, 0.6526, 0.6483], ["O", 0.1369, 0.1255, 0.9075], ["Al", 0.9059, 0.5794, 0.7828], ["O", 0.662, 0.9282, 0.7699], ["O", 0.6308, 0.862, 0.8779], ["O", 0.324, 0.7284, 0.8602], ["O", 0.0016, 0.5059, 0.9625], ["O", 0.1852, 0.8425, 0.6515], ["O", 0.0748, 0.5198, 0.8763], ["O", 0.5053, 0.1594, 0.695], ["Al", 0.178, 0.1598, 0.9458], ["O", 0.8398, 0.5306, 0.8676], ["O", 0.6699, 0.4903, 0.7065], ["Al", 0.1266, 0.6738, 0.9463], ["Mg", 0.4575, 0.2004, 0.8445], ["O", 0.4603, 0.1945, 0.8012], ["Al", 0.6905, 0.7963, 0.9093], ["O", 0.4066, 0.4945, 0.7458], ["Al", 0.2183, 0.5343, 0.8585], ["O", 0.5053, 0.6257, 0.7003], ["O", 0.0307, 0.013, 0.9603], ["Al", 0.7383, 0.3506, 0.8839], ["O", 0.8817, 0.6687, 0.8132], ["Al", 0.4394, 0.822, 0.9359], ["Al", 0.7218, 0.8123, 0.7845], ["O", 0.3478, 0.8806, 0.9108], ["Al", 0.2885, 0.363, 0.7696], ["O", 0.3641, 0.8705, 0.6903], ["Al", 0.614, 0.3091, 0.7809], ["O", 0.1449, 0.334, 0.8686], ["Mg", 0.5008, 0.3279, 0.6683], ["O", 0.0891, 0.1862, 0.8082], ["O", 0.8942, 0.1541, 0.7457], ["O", 0.6229, 0.1222, 0.9118], ["Al", 0.0144, 0.6386, 0.8808], ["O", 0.4255, 0.6774, 0.9137], ["Mg", 0.8494, 0.6761, 0.7323], ["Mg", 0.8161, 0.8107, 0.6712], ["O", 0.8203, 0.1424, 0.8085], ["Mg", 0.6443, 0.8015, 0.7282], ["Mg", 0.6646, 0.5366, 0.9436], ["Mg", 0.0296, 0.858, 0.8282], ["Al", 0.1495, 0.5246, 0.791], ["Al", 0.5024, 0.4495, 0.7213], ["O", 0.6717, 0.3362, 0.6516], ["O", 0.0048, 0.7038, 0.757], ["Mg", 0.1926, 0.8193, 0.7675], ["Al", 0.0018, 0.3235, 0.6638], ["O", 0.9759, 0.4785, 0.7963], ["O", 0.2446, 0.1867, 0.7603], ["Mg", 0.8451, 0.3215, 0.8217], ["O", 0.195, 0.5394, 0.7085], ["Mg", 0.1979, 0.1903, 0.6735], ["Al", 0.3588, 0.6025, 0.7242], ["O", 0.4072, 0.5594, 0.8587], ["O", 0.6688, 0.0484, 0.6984], ["Al", 0.4871, 0.5596, 0.8242]]}, "definitions": "The barrier for holes is the channel's valence edge less the insulator's, and that for electrons is the insulator's conduction edge less the channel's. By our own rule, the glass's valence edge passes over one filled level for every 20 anions, which in oxides usually puts it 0.2 to 0.7 eV under the highest, and with nitrogen can put it further. Its conduction edge passes over up to as many empty levels that are spread over fewer than ten atoms.", "run_times": ["r²SCAN and HSE06 on the channel's crystal (4 atoms): 11 s on 16 vCPUs (Intel Xeon).", "melt, quench and vibrations of the glass with PET-MAD, 6 runs (131 atoms): 1,795 to 3,274 s each on 4 vCPUs (AMD EPYC, Intel Xeon).", "r²SCAN relaxation of the glass in the DFT code, 6 runs (131 atoms): 74 to 202 s each on 16 vCPUs (AMD EPYC, Intel Xeon).", "levels of the glass in the DFT code, once with HSE06 and twice with dielectric-dependent PBE0, 6 runs (131 atoms): 227 to 406 s each on 16 vCPUs (AMD EPYC).", "melt and quench of the insulator on the channel with PET-MAD, 10 runs (308 atoms): 915 to 2,084 s each on 16 vCPUs (AMD EPYC, Intel Xeon).", "r²SCAN relaxation of the stack in the DFT code, 10 runs (398 atoms): 268 to 1,074 s each on 16 vCPUs (AMD EPYC, Intel Xeon)."]}